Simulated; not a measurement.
{"formula": "PbFe3O(PO4)3", "space_group": "P2_1/m", "property": "magnetic ground state among collinear orders", "method": {"name": "r²SCAN+U (U = 2.5 eV on Fe)", "program": "dft", "known_error": "On oxides and halides with a U in our tests, it told rightly whether a magnet has a net moment or is an antiferromagnet in 158 of 184, missed measured ordered moments by 0.3 μB on average, and gave an order to 10 of 11 that really have none. Its competing phases and elements may have used one too. Put on one zero, their energies agreed within 0.13 meV per atom in nine of ten, but about one magnetic run in fifty ended in another state."}, "notes": ["The moments are spins alone, and a site's is that within a sphere whose radius is about 0.4 of its atom's shortest bond.", "A label such as Fe1 counts that element's sites, in the structure's order.", "The values with spin–orbit coupling rest on a further run, with no atom moved and the spins started along c. All the others leave it out.", "In our tests on oxides, the gap in r²SCAN with a U missed measured ones by 0.5 eV on average, and was about as often too wide as too narrow."], "caution": "Some of these results are doubtful; see the notes after them.", "values": {"magnetic_order": "ferrimagnetic", "kind_of_order_is_decided_in_this_method": false, "net_moment_μB_per_formula_unit": 5.0, "magnetisation_T": 0.23, "site_moments_μB": {"Fe1": 4.02, "Fe2": -3.89, "Fe3": 3.94, "O1": 0.13, "O2": 0.05, "O3": -0.06, "O4": -0.04, "O5": 0.04, "O6": 0.08, "O7": 0.11, "O8": 0.06, "O9": 0.08, "O10": -0.06}, "with_spin_orbit": {"sizes_of_spin_moments_μB": {"Fe": {"from": 3.89, "to": 4.02}}, "net_spin_moment_μB_per_formula_unit": 5.0}, "without_it_on_the_same_k_points": {"sizes_of_spin_moments_μB": {"Fe": {"from": 3.89, "to": 4.02}}, "net_spin_moment_μB_per_formula_unit": 5.0}, "list_of_orders": [{"order": "the ground state's order (spins opposed in none of the Fe1–Fe1 pairs at 3.20 Å, all of the Fe1–Fe2 pairs at 3.46 Å, all of the Fe2–Fe3 pairs at 3.84 Å, none of the Fe3–Fe3 pairs at 4.55 Å and all of the Fe2–Fe3 pairs at 5.17 Å)", "energy_meV_per_magnetic_atom": -67}, {"order": "spins opposed in none of the Fe1–Fe1 pairs at 3.20 Å, all of the Fe1–Fe2 pairs at 3.46 Å, all of the Fe2–Fe3 pairs at 3.84 Å, all of the Fe3–Fe3 pairs at 4.55 Å and all of the Fe2–Fe3 pairs at 5.17 Å", "energy_meV_per_magnetic_atom": -67}, {"order": "spins opposed in none of the Fe1–Fe1 pairs at 3.20 Å, all of the Fe1–Fe2 pairs at 3.46 Å, all of the Fe2–Fe3 pairs at 3.84 Å, all of the Fe3–Fe3 pairs at 4.55 Å and none of the Fe2–Fe3 pairs at 5.17 Å", "energy_meV_per_magnetic_atom": -66}, {"order": "spins opposed in all of the Fe1–Fe1 pairs at 3.20 Å, half of the Fe1–Fe2 pairs at 3.46 Å, all of the Fe2–Fe3 pairs at 3.84 Å, none of the Fe3–Fe3 pairs at 4.55 Å and all of the Fe2–Fe3 pairs at 5.17 Å", "energy_meV_per_magnetic_atom": -46}, {"order": "parallel spins", "energy_meV_per_magnetic_atom": 0}]}, "structure": {"cell": {"a": 7.615, "b": 6.385, "c": 10.411, "beta": 99.86}, "sites": [["Pb", "2e", 0.3359, 0.25, 0.7991], ["Fe", "2a", 0, 0, 0], ["Fe", "2e", 0.3466, 0.25, 0.1959], ["Fe", "2e", 0.7879, 0.25, 0.4414], ["P", "2e", 0.2161, 0.25, 0.4785], ["P", "2e", 0.6862, 0.25, 0.1152], ["P", "2e", 0.7458, 0.25, 0.7633], ["O", "2e", 0.0223, 0.25, 0.406], ["O", "2e", 0.122, 0.25, 0.0903], ["O", "2e", 0.3439, 0.25, 0.382], ["O", "2e", 0.4933, 0.25, 0.0416], ["O", "2e", 0.6535, 0.25, 0.2583], ["O", "2e", 0.7963, 0.25, 0.6286], ["O", "2e", 0.9205, 0.25, 0.8673], ["O", "4f", 0.2103, 0.5538, 0.9124], ["O", "4f", 0.2505, 0.0579, 0.5702], ["O", "4f", 0.3685, 0.5614, 0.2109]], "relaxed_in": "r²SCAN+U (U = 2.5 eV on Fe)", "starting_structure": "a calculated one from the Materials Project"}, "ground_state": {"method": "r²SCAN+U", "program": "dft", "energy_above_hull_meV_per_atom": 0}, "notes_on_the_results": {"notes": ["By their coarse meshes of k-points, the list's energies can be several meV off.", "The magnetic order is undecided, since the lowest states are too close to rank with confidence. One of them has opposed spins and no net moment, and the values are for another. Spins are parallel out to 3.19 Å, and opposed in all of the Fe1–Fe2 pairs at 3.44 Å and in all of the Fe2–Fe3 pairs at 3.86 Å.", "This is the lowest state found from 37 collinear starts. The list's distances and energies, per Fe, are from rougher runs with fewer k-points, on the structure relaxed from parallel spins. With the two compared states relaxed and with the full k-points, this state lies 69 meV per Fe below parallel spins. The list leaves out further states, from −66 up."]}}